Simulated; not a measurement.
{"formula": "Ba3SrN2F2", "space_group": "Cm", "property": "band gap under pressure", "method": {"name": "r²SCAN, from cells of slightly less and more volume with the shape and atoms relaxed, at 0 K", "program": "dft", "known_error": "In our tests of r²SCAN on nine mostly stiff crystals without moments, the gap's dE/d ln V was on average 1.0 eV from the measured one and its dE/dP 7 meV per GPa, though a soft crystal's error per GPa can be many times that."}, "notes": ["The remaining notes are on the crystal's structure and ground state.", "The gap in r²SCAN is typically 20 to 30% too narrow, by our tests."], "structure": {"cell": {"a": 13.252, "b": 3.918, "c": 6.832, "beta": 99.78}, "sites": [["Ba", "2a", 0, 0, 0], ["Ba", "2a", 0.2276, 0, 0.7363], ["Ba", "2a", 0.4973, 0, 0.4917], ["Sr", "2a", 0.7211, 0, 0.2358], ["N", "2a", 0.1115, 0, 0.3585], ["N", "2a", 0.6103, 0, 0.8665], ["F", "2a", 0.3428, 0, 0.1334], ["F", "2a", 0.8486, 0, 0.5698]], "relaxed_in": "r²SCAN", "starting_structure": "a calculated one, made by putting other elements into a structure from the Materials Project or the Crystallography Open Database and relaxing it with the learned potential PET-OMat"}, "values": {"gap_slope_with_pressure_meV_per_GPa": -46.8, "gap_slope_with_log_volume_eV": 2.42, "least_direct_gap_slope_with_log_volume_eV": 2.42, "hydrostatic_bulk_modulus_GPa": 51.7}, "ground_state": {"method": "r²SCAN", "program": "dft", "energy_above_hull_meV_per_atom": 3, "band_gap_eV": 1.47, "magnetic_order": "none"}, "notes_on_the_results": {"notes": ["With 2% less and more volume (steps of 0.02 in ln V), and the shape and atoms relaxed, the pressure changes by +1.09 and −0.98 GPa, which is a bulk modulus of 51.7 GPa. Each 1% of volume changes a by 0.43%, b by 0.27% and c by 0.29%, and the angles too.", "The r²SCAN gap changes by −49 meV when squeezed and by +48 meV when stretched, so dE/d ln V is 2.42 eV and dE/dP is −46.8 meV per GPa.", "The gap stays direct, so the least direct gap has nearly the same slope."]}, "run_times": {"this_property": ["r²SCAN relaxation in a fixed cell, 7 runs (8 atoms, 240 k-points): from 14 s (3 steps) to 28 s (6 steps) on 16 vCPUs (AMD EPYC), summing to 2.4 min.", "r²SCAN single point with band energies, 3 runs (8 atoms, 60 k-points, bands at 65 k-points): 21 to 22 s each on 4 vCPUs (AMD EPYC), summing to 65 s.", "Together these used 43 vCPU-minutes."]}}